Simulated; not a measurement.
{"series": "Guests put into the same voids of amorphous NbN, in which only the guest changes", "guest": "In", "host": "amorphous NbN", "what": "One extra In atom, put in turn into each cell's roomiest void and the roomiest that lies 4.5 Å or more from that, and the lowest way that was found out of the place in which it comes to rest. That can be the site of a host atom, which it has pushed away. These are single hops, often uphill or with neighbours moving too, and not a path across the film.", "method": "Plane-wave PAW DFT in our DFT code, in neutral cells at the host's own lattice, with a Gaussian smearing of 0.1 eV and no vibrational terms. r²SCAN relaxed the atoms to about 0.025 eV/Å, and ran climbing-image elastic bands to 0.06, at the one k-point (¼, ¼, ¼) and without the program's default test that a top has only one unstable direction. Its energies are single points with a search for lower electronic states, on a shifted 2×2×2 mesh, with a smooth cutoff centred on 510 eV, and are extrapolated to no smearing. PBEsol and RPBE have the same structures, scaled to the host's volume in that functional, with no relaxation or search of their own, so a very low barrier can come out negative. They start from r²SCAN's state, or for a foreign guest from V to Ni afresh, with a moment on it.", "search": "The learned potential PET-MAD-S 1.6 let the guest fall, up to six times, to any lower state that it found within 2 Å or behind a barrier under 0.3 eV. It then pulled it in up to 16 directions until it rested in a well 2 Å or more away, and relaxed up to six of those paths. r²SCAN ran up to four of the lowest. From r²SCAN's start, another learned potential then made bands to up to 32 points around the guest, and r²SCAN ran up to three of the lowest. Where r²SCAN met a lower start, both searches proposed again from there, for up to six rounds in all. r²SCAN's lowest band from the last start that moves the guest 1.8 Å or more is given, with any that ends in a well preferred. In 1 of the voids a like guest's result pointed to a much lower path or site, so its path, or its whole structure with this guest in its place, was tried too, with more rounds from any lower start. ", "definitions": "The solution energy is the cell's with the guest, less the host's and that of an atom of the guest's element. Where the host relaxed to a lower state once the guest was taken out, that state is the reference (host_settled_by_eV). The barrier is the path's top over its start, and the top over the element is the sum of those two. Any settling of the glass along the path counts in its top and end. Where the guest's resting place includes the chief moves of a still lower state, which the same cell reached once a guest was taken out in another run, that one is the reference (host_settled_in_another_run_by_eV). An element's reference is its crystal, relaxed in each functional: body-centred tetragonal In. A rate is (kT/h) exp(−barrier/kT), with that prefactor assumed, for a guest that is already at the start. It ignores the hop back, and so is no rate of diffusion. Neighbours lie within 0.45 Å of the sum of the two covalent radii. Charges and volumes are Bader's, and are null where the program warned of unstable basins at or beside the guest, and for Be, whose charges proved erratic. Moments are Hirshfeld's, and in a host that is otherwise no magnet a small one on the cell alone may be an artefact. atoms_near lists those within 3.6 Å of the guest, by their x, y and z from it in Å. band is at the one k-point, and gives each image's distance of the guest from its start in Å, and its energy in eV. Of the other bands, an unfinished one was usually stopped as too high, so its top is no saddle, and one to no well ends under 0.05 eV below its top. band's_warnings are the program's own codes. estimated_change_at_a_relaxed_volume_eV comes from the pressures and the bulk modulus, and isn't included in any value.", "lab_check": "This missed its check. It rests on three loose measurements of Cu's activation energy, with a mark of 25% on average. The last probably includes the energy of solution, and our mean top over the element is 58% under it. We found no value that we could use for amorphous Ta–N, Ta–Si–N, Ti–Si–N, W–N or a carbide. In 32 scored cases in metallic glasses the same barrier was on average 53% off, and too low in all. So these single hops' barriers and rates shouldn't be taken for those of long-range diffusion. No solution energy was checked.", "known_errors": "Sites differ, so in nitrides and carbides a case's mean solution energy has a standard error of about 0.24 eV (34% of its typical size), and its mean barrier one of 0.23 eV (18%). In other hosts those are 0.16 eV (26%) and 0.18 eV (16%). A missed path leaves a barrier too high, and a missed site leaves a solution energy too high and usually its barrier too low. A settling of the glass that no run exposed counts as binding, and leaves a solution energy too low. The later rounds of the search lowered the first round's top by over 0.1 eV in 161 of 791 voids. In 5% of hops the motion across the top is chiefly the host's, so the barrier of the guest's own step may differ. In 15 cases, a search twice as hard from another seed moved 90 solution energies by a mean of 0.24 eV (31% of their mean size): 22 down and 14 up by over 0.1 eV, and at worst by 2.0. It moved 88 barriers by a mean of 0.29 eV (22% of their mean size): 22 down and 24 up by over 0.1 eV, and at worst by 2.5. It moved those 15 cases' mean barriers by a mean of 0.16 eV (12% of their mean size). Going from the one k-point to the mesh moved 1309 barriers of voids and vacancies by a mean of 0.05 eV (5% of their mean size), and a 3×3×3 mesh then moved 16 voids' barriers by a mean of 0.02 eV (1% of their mean size). VASP's r²SCAN, on the same structures, differed from 23 barriers by a mean of 0.005 eV (0.5% of their mean size). The test of a top's order left 13 voids' barriers unchanged, 12 of them in metallic glasses. Three more, in trial cells of nitrides, gave no comparison, as the repeat found a lower start. No larger cell was tried.", "the_host": {"cells": "3 periodic cells with no surface, chosen from four or five for a low energy and no strong Bragg peak, though so small a cell can be partly ordered or demixed. Learned potentials quenched them from the melt (NEP89, under 1 GPa, at about 100 K/ps; PET-MAD-S 1.6 at about 200 K/ps), with springs to keep hot anions from pairing. The learned PET-MAD-S 1.6 annealed each briefly and kept whichever of 500 or more local disturbances, swaps of unlike atoms among them, lowered it, and r²SCAN relaxed it to about zero stress. Such a glass can still settle further, and a deposited film can be more porous, less pure or crystalline.", "atoms_in_a_cell": {"N": 56, "Nb": 56}, "in_r²SCAN_without_spin": {"density_g_cm3": 7.47, "one_cell's_rough_bulk_modulus_GPa": 240, "states_at_the_Fermi_level_per_eV_and_atom": 0.36, "mean_Bader_charges_e": {"N": -1.64, "Nb": 1.64}}}, "over_the_voids": {"solution_energy_eV": {"count": 6, "mean": {"PBEsol": 1.29, "RPBE": 2.05}, "r²SCAN's_range": [2.99], "r²SCAN's_standard_error": 0.39, "methods'_agreement_beyond_0.05_eV": {"on_each_member's_sign": {"agree": 5, "disagree": 0, "too_close_to_tell": 1}, "on_each_pair's_order": {"agree": 14, "disagree": 1}}}, "barrier_eV": {"count": 6, "mean": {"PBEsol": 2.26, "RPBE": 2.03}, "r²SCAN's_range": [3.59], "r²SCAN's_standard_error": 0.38, "methods'_agreement_beyond_0.05_eV": {"on_each_member's_sign": {"agree": 6, "disagree": 0}, "on_each_pair's_order": {"agree": 15, "disagree": 0}}}, "top_over_the_element_eV": {"count": 6, "mean": {"r²SCAN": 3.89, "PBEsol": 3.56, "RPBE": 4.08}, "r²SCAN's_range": [4.61], "r²SCAN's_standard_error": 0.27, "methods'_agreement_beyond_0.05_eV": {"on_each_member's_sign": {"agree": 6, "disagree": 0}, "on_each_pair's_order": {"agree": 13, "disagree": 0, "too_close_to_tell": 2}}}}, "voids": [{"cell": 1, "took_the_site_of_a_host_atom": "Nb", "doubts": ["Some of these results are doubtful; see the notes after them."], "solution_energy_eV": {"r²SCAN": 2.99, "PBEsol": 2.49, "RPBE": 3.26}, "barrier_eV": {"r²SCAN": 1.33, "PBEsol": 1.39, "RPBE": 1.22}, "top_over_the_element_eV": {"r²SCAN": 4.32, "PBEsol": 3.88, "RPBE": 4.48}, "end_over_start_eV": {"r²SCAN": 0.85, "PBEsol": 0.87, "RPBE": 0.91}, "log10_of_the_hop's_rate_per_s": {"100 °C": {"r²SCAN": -5.1, "PBEsol": -5.9, "RPBE": -3.6, "spread": 2.3}, "400 °C": {"r²SCAN": 3.2, "PBEsol": 2.7, "RPBE": 4.0, "spread": 1.3}}, "in_r²SCAN": {"start's_distance_from_the_void_Å": 2.4, "at_the_start": {"neighbours": {"N": {"count": 2, "shortest_Å": 2.18, "mean_Å": 2.2}, "Nb": {"count": 8, "shortest_Å": 2.76, "mean_Å": 3.08}}, "charge_e": 0.39, "volume_Å³": 18.7, "moment_μB": 0.0}, "host_atoms_displaced_over_1_Å_at_the_start": {"N": 2, "Nb": 1}, "rise_in_the_cell's_pressure_on_insertion_GPa": 2.18, "estimated_change_at_a_relaxed_volume_eV": {"solution_energy": -0.09, "barrier": -0.09}, "at_the_top": {"neighbours": {"N": {"count": 3, "shortest_Å": 2.13, "mean_Å": 2.3}, "Nb": {"count": 10, "shortest_Å": 2.78, "mean_Å": 3.1}}, "charge_e": 0.39, "volume_Å³": 17.9, "moment_μB": 0.0}, "moving_most_across_the_top": "N, 2.8 Å from the guest", "at_the_end": {"neighbours": {"N": {"count": 3, "shortest_Å": 2.15, "mean_Å": 2.29}, "Nb": {"count": 10, "shortest_Å": 2.81, "mean_Å": 3.05}}, "charge_e": 0.36, "volume_Å³": 16.9, "moment_μB": 0.0}, "jump_Å": 2.0, "neighbours_left_behind": 3, "other_atoms_that_moved_over_1_Å": ["N 1.1"], "band": [[0.0, 0.0], [0.3, 0.12], [0.9, 0.56], [1.4, 0.72], [1.8, 0.89], [1.9, 1.34], [1.9, 1.05], [1.9, 1.08], [2.0, 0.96]], "other_bands'_tops_eV": ["1.35", "3.16 (unfinished)"], "moved_with_spin": false, "rise_in_the_cell's_pressure_from_start_to_top_GPa": 0.92}, "notes_on_the_results": {"doubts": ["The motion across the top is chiefly that of other atoms, so the barrier of the hopping atom's own step may differ."]}}, {"cell": 1, "solution_energy_eV": {"r²SCAN": 2.29, "PBEsol": 2.02, "RPBE": 2.59}, "barrier_eV": {"r²SCAN": 2.32, "PBEsol": 2.45, "RPBE": 1.93}, "top_over_the_element_eV": {"r²SCAN": 4.61, "PBEsol": 4.46, "RPBE": 4.52}, "end_over_start_eV": {"r²SCAN": 2.17, "PBEsol": 2.32}, "log10_of_the_hop's_rate_per_s": {"100 °C": {"r²SCAN": -18.4, "PBEsol": -20.2, "RPBE": -13.2, "spread": 7.0}, "400 °C": {"r²SCAN": -4.2, "PBEsol": -5.2, "RPBE": -1.3, "spread": 3.9}}, "in_r²SCAN": {"start's_distance_from_the_void_Å": 0.5, "at_the_start": {"neighbours": {"N": {"count": 2, "shortest_Å": 2.2, "mean_Å": 2.24}, "Nb": {"count": 8, "shortest_Å": 2.72, "mean_Å": 2.89}}, "charge_e": 0.08, "volume_Å³": 17.8, "moment_μB": 0.0}, "host_atoms_displaced_over_1_Å_at_the_start": {"N": 1, "Nb": 1}, "rise_in_the_cell's_pressure_on_insertion_GPa": 2.53, "estimated_change_at_a_relaxed_volume_eV": {"solution_energy": -0.12, "barrier": -0.3}, "at_the_top": {"neighbours": {"Nb": {"count": 6, "shortest_Å": 2.55, "mean_Å": 2.78}}, "charge_e": -0.48, "volume_Å³": 21.6, "moment_μB": 0.0}, "moving_most_across_the_top": "the guest", "at_the_end": {"neighbours": {"N": {"count": 1, "shortest_Å": 2.53, "mean_Å": 2.53}, "Nb": {"count": 7, "shortest_Å": 2.58, "mean_Å": 2.81}}, "charge_e": -0.28, "volume_Å³": 19.7, "moment_μB": 0.0}, "jump_Å": 2.38, "neighbours_left_behind": 6, "other_atoms_that_moved_over_1_Å": ["N 1.2"], "band": [[0.0, 0.0], [0.0, 0.49], [0.1, 0.85], [0.1, 0.84], [0.2, 1.12], [0.6, 1.65], [1.1, 2.09], [1.7, 2.3], [2.3, 2.18], [2.4, 2.18]], "other_bands'_tops_eV": ["2.30", "4.86 (unfinished)", "5.15 (unfinished)"], "proposed_paths_that_gave_no_band": 1, "moved_with_spin": false, "rise_in_the_cell's_pressure_from_start_to_top_GPa": 2.33}}, {"cell": 2, "solution_energy_eV": {"PBEsol": 1.2, "RPBE": 2.15}, "barrier_eV": {"PBEsol": 1.18, "RPBE": 1.07}, "top_over_the_element_eV": {"PBEsol": 2.38, "RPBE": 3.22}, "end_over_start_eV": {"PBEsol": 0.32, "RPBE": 0.36}, "log10_of_the_hop's_rate_per_s": {"100 °C": {"r²SCAN": -3.7, "PBEsol": -3.0, "RPBE": -1.6, "spread": 2.1}, "400 °C": {"r²SCAN": 3.9, "PBEsol": 4.3, "RPBE": 5.1, "spread": 1.2}}, "host_settled_in_another_run_by_eV": {"r²SCAN": 0.34}, "in_r²SCAN": {"start's_distance_from_the_void_Å": 0.7, "at_the_start": {"neighbours": {"N": {"count": 4, "shortest_Å": 2.23, "mean_Å": 2.31}, "Nb": {"count": 8, "shortest_Å": 2.82, "mean_Å": 3.07}}, "charge_e": 0.8, "volume_Å³": 16.1, "moment_μB": 0.0}, "host_atoms_displaced_over_1_Å_at_the_start": {"N": 2, "Nb": 2}, "rise_in_the_cell's_pressure_on_insertion_GPa": 0.26, "estimated_change_at_a_relaxed_volume_eV": {"solution_energy": 0.0, "barrier": -0.01}, "at_the_top": {"neighbours": {"N": {"count": 2, "shortest_Å": 2.16, "mean_Å": 2.19}, "Nb": {"count": 6, "shortest_Å": 2.6, "mean_Å": 2.91}}, "charge_e": 0.42, "volume_Å³": 18.6, "moment_μB": 0.0}, "moving_most_across_the_top": "the guest", "at_the_end": {"neighbours": {"N": {"count": 2, "shortest_Å": 2.2, "mean_Å": 2.23}, "Nb": {"count": 8, "shortest_Å": 2.69, "mean_Å": 2.97}}, "charge_e": 0.26, "volume_Å³": 18.0, "moment_μB": 0.0}, "jump_Å": 2.94, "neighbours_left_behind": 8, "other_atoms_that_moved_over_1_Å": [], "band": [[0.0, 0.0], [0.0, -0.04], [0.5, 0.12], [1.0, 0.39], [1.5, 0.98], [2.0, 1.23], [2.4, 0.98], [2.8, 0.57], [2.9, 0.44]], "band's_warnings": ["neb_end_point"], "other_bands'_tops_eV": ["1.23", "3.48 (unfinished)", "3.87 (unfinished)"], "moved_with_spin": false, "rise_in_the_cell's_pressure_from_start_to_top_GPa": 0.33}}, {"cell": 2, "took_the_site_of_a_host_atom": "Nb", "doubts": ["Some of these results are doubtful; see the notes after them."], "solution_energy_eV": {"PBEsol": 0.0, "RPBE": 0.57}, "barrier_eV": {"r²SCAN": 3.59, "PBEsol": 3.65, "RPBE": 3.41}, "top_over_the_element_eV": {"r²SCAN": 3.77, "PBEsol": 3.65, "RPBE": 3.98}, "end_over_start_eV": {"r²SCAN": 3.43, "PBEsol": 3.48, "RPBE": 3.24}, "log10_of_the_hop's_rate_per_s": {"100 °C": {"r²SCAN": -35.6, "PBEsol": -36.4, "RPBE": -33.2, "spread": 3.2}, "400 °C": {"r²SCAN": -13.7, "PBEsol": -14.2, "RPBE": -12.4, "spread": 1.8}}, "host_settled_by_eV": {"r²SCAN": 0.38}, "in_r²SCAN": {"start's_distance_from_the_void_Å": 2.1, "at_the_start": {"neighbours": {"N": {"count": 2, "shortest_Å": 2.33, "mean_Å": 2.44}, "Nb": {"count": 7, "shortest_Å": 2.87, "mean_Å": 3.0}}, "charge_e": 0.16, "volume_Å³": 20.0, "moment_μB": 0.0, "atoms_near": "N -1.74 -1.45 -0.58; N 1.46 2.08 -0.03; N -1.82 0.66 1.90; Nb 0.18 2.32 -1.68; Nb -0.93 -2.61 0.96; Nb 1.77 -1.34 1.92; Nb 2.63 0.67 -1.18; Nb -3.01 0.20 0.33; Nb -2.01 -0.20 -2.30; N 1.96 -0.98 -2.25; Nb 2.29 1.39 1.76; N -0.44 -1.77 2.79; N 1.16 -3.06 0.84; N -1.53 3.07 -0.66; N 1.20 0.35 3.29; Nb 2.58 -2.30 -0.73; Nb -0.51 1.76 3.07; N -0.52 -1.60 -3.17"}, "host_atoms_displaced_over_1_Å_at_the_start": {"N": 1, "Nb": 1}, "rise_in_the_cell's_pressure_on_insertion_GPa": 1.36, "estimated_change_at_a_relaxed_volume_eV": {"solution_energy": -0.04, "barrier": -0.11}, "at_the_top": {"neighbours": {"N": {"count": 2, "shortest_Å": 2.09, "mean_Å": 2.14}, "Nb": {"count": 5, "shortest_Å": 2.69, "mean_Å": 2.8}}, "charge_e": 0.52, "volume_Å³": 17.9, "moment_μB": 0.0, "atoms_near": "N 1.75 -1.05 0.46; N -0.93 -1.77 -0.90; N -1.72 1.79 -0.75; Nb -0.31 2.54 0.82; Nb -2.70 -0.03 0.01; Nb 2.24 0.81 1.44; Nb 0.41 1.15 -2.62; Nb 0.96 -2.65 -0.76; N -2.12 -1.14 1.82; N 1.60 -0.99 -2.45; N 0.95 2.16 2.49; N -1.37 -0.06 -3.17; Nb 3.28 -0.75 -1.10; Nb -2.11 -2.85 0.44"}, "moving_most_across_the_top": "the guest", "at_the_end": {"neighbours": {"N": {"count": 3, "shortest_Å": 2.15, "mean_Å": 2.3}, "Nb": {"count": 7, "shortest_Å": 2.67, "mean_Å": 2.93}}, "charge_e": 0.4, "volume_Å³": 17.5, "moment_μB": 0.0}, "jump_Å": 2.93, "neighbours_left_behind": 6, "other_atoms_that_moved_over_1_Å": ["Nb 1.9"], "band": [[0.0, 0.0], [0.3, 0.1], [0.5, 0.41], [0.6, 0.94], [0.9, 1.45], [1.2, 1.98], [1.5, 2.65], [1.9, 3.14], [2.3, 3.47], [2.5, 3.58], [2.9, 3.5]], "other_bands'_tops_eV": ["3.58", "4.13 (unfinished)", "4.20 (unfinished)", "4.90 (unfinished)", "6.91 (unfinished)"], "proposed_paths_that_gave_no_band": 1, "moved_with_spin": false, "rise_in_the_cell's_pressure_from_start_to_top_GPa": 1.43}, "notes_on_the_results": {"doubts": ["The host settled by 0.4 eV around this guest, so its cell is no longer quite the one that other guests met."]}}, {"cell": 3, "took_the_site_of_a_host_atom": "N", "solution_energy_eV": {"PBEsol": 0.85, "RPBE": 1.75}, "barrier_eV": {"PBEsol": 2.9, "RPBE": 2.7}, "top_over_the_element_eV": {"PBEsol": 3.75, "RPBE": 4.44}, "end_over_start_eV": {"PBEsol": 1.69, "RPBE": 1.9}, "log10_of_the_hop's_rate_per_s": {"100 °C": {"r²SCAN": -26.9, "PBEsol": -26.3, "RPBE": -23.6, "spread": 3.3}, "400 °C": {"r²SCAN": -8.9, "PBEsol": -8.6, "RPBE": -7.1, "spread": 1.8}}, "in_r²SCAN": {"start's_distance_from_the_void_Å": 3.0, "at_the_start": {"neighbours": {"N": {"count": 1, "shortest_Å": 2.31, "mean_Å": 2.31}, "Nb": {"count": 7, "shortest_Å": 2.87, "mean_Å": 3.08}}, "charge_e": 0.13, "volume_Å³": 21.3, "moment_μB": 0.0}, "host_atoms_displaced_over_1_Å_at_the_start": {"N": 4, "Nb": 4}, "rise_in_the_cell's_pressure_on_insertion_GPa": 0.46, "estimated_change_at_a_relaxed_volume_eV": {"solution_energy": -0.01, "barrier": -0.04}, "at_the_top": {"neighbours": {"N": {"count": 2, "shortest_Å": 2.19, "mean_Å": 2.31}, "Nb": {"count": 7, "shortest_Å": 2.55, "mean_Å": 3.0}}, "charge_e": 0.18, "volume_Å³": 20.3, "moment_μB": 0.0}, "moving_most_across_the_top": "the guest", "at_the_end": {"neighbours": {"N": {"count": 4, "shortest_Å": 2.15, "mean_Å": 2.23}, "Nb": {"count": 8, "shortest_Å": 2.74, "mean_Å": 3.06}}, "charge_e": 1.04, "volume_Å³": 14.3, "moment_μB": 0.0}, "jump_Å": 3.15, "neighbours_left_behind": 6, "other_atoms_that_moved_over_1_Å": ["Nb 2.4", "N 1.3"], "band": [[0.0, 0.0], [0.1, 0.36], [0.3, 1.7], [0.3, 2.64], [0.2, 2.39], [0.3, 1.69], [0.8, 2.62], [1.2, 2.08], [1.6, 2.87], [2.4, 2.55], [3.1, 1.72]], "other_bands'_tops_eV": ["3.00 (unfinished)"], "moved_with_spin": false, "rise_in_the_cell's_pressure_from_start_to_top_GPa": 1.06}}, {"cell": 3, "solution_energy_eV": {"r²SCAN": 1.76, "PBEsol": 1.2, "RPBE": 1.99}, "barrier_eV": {"PBEsol": 2.02, "RPBE": 1.86}, "top_over_the_element_eV": {"PBEsol": 3.23, "RPBE": 3.84}, "end_over_start_eV": {"PBEsol": 1.92, "RPBE": 1.72}, "log10_of_the_hop's_rate_per_s": {"100 °C": {"r²SCAN": -13.3, "PBEsol": -14.4, "RPBE": -12.2, "spread": 2.2}, "400 °C": {"r²SCAN": -1.4, "PBEsol": -2.0, "RPBE": -0.7, "spread": 1.3}}, "in_r²SCAN": {"start's_distance_from_the_void_Å": 1.5, "at_the_start": {"neighbours": {"Nb": {"count": 9, "shortest_Å": 2.71, "mean_Å": 3.06}}, "charge_e": -0.08, "volume_Å³": 21.1, "moment_μB": 0.0}, "host_atoms_displaced_over_1_Å_at_the_start": {"N": 3, "Nb": 2}, "rise_in_the_cell's_pressure_on_insertion_GPa": 1.5, "estimated_change_at_a_relaxed_volume_eV": {"solution_energy": -0.05, "barrier": -0.09}, "at_the_top": {"neighbours": {"N": {"count": 4, "shortest_Å": 2.31, "mean_Å": 2.42}, "Nb": {"count": 9, "shortest_Å": 2.87, "mean_Å": 3.15}}, "charge_e": 0.6, "volume_Å³": 18.7, "moment_μB": 0.0}, "moving_most_across_the_top": "N, 2.3 Å from the guest", "at_the_end": {"neighbours": {"N": {"count": 4, "shortest_Å": 2.37, "mean_Å": 2.44}, "Nb": {"count": 9, "shortest_Å": 2.87, "mean_Å": 3.17}}, "charge_e": 0.56, "volume_Å³": 19.0, "moment_μB": 0.0}, "jump_Å": 2.44, "neighbours_left_behind": 5, "other_atoms_that_moved_over_1_Å": ["N 1.3"], "band": [[0.0, 0.0], [0.3, 0.07], [0.9, 0.32], [1.6, 0.84], [2.1, 1.3], [2.4, 1.84], [2.5, 2.07], [2.5, 1.97], [2.4, 1.91]], "other_bands'_tops_eV": ["5.05 (unfinished)", "5.41 (unfinished)", "6.89 (unfinished)"], "moved_with_spin": false, "rise_in_the_cell's_pressure_from_start_to_top_GPa": 1.14}}], "run_times": ["a search for paths on the learned potential PET-MAD-S 1.6 (113 atoms): 5,607 s on 16 vCPUs (AMD EPYC).", "r²SCAN relaxations and elastic bands in our DFT code, for a guest in a void, 22 runs (113 atoms): 14 to 111 s each on one H100.", "searches for saddles and their ends with a learned potential, and not DFT, 10 runs (113 atoms): 12 to 65 s each on one shared H100.", "a search for paths on the learned potential PET-MAD-S 1.6, 6 runs (113 atoms): 2,092 to 4,396 s each on 4 vCPUs (AMD EPYC, Intel Xeon).", "searches for lower electronic states, and single points in r²SCAN, PBEsol and RPBE, in our DFT code, 7 runs (112 to 113 atoms): 29 to 91 s each on one H100.", "r²SCAN relaxation of an element's crystal in our DFT code (1 atoms): 19 s on 8 vCPUs (AMD EPYC).", "PBEsol relaxation of an element's crystal in our DFT code (1 atoms): 16 s on 8 vCPUs (AMD EPYC).", "RPBE relaxation of an element's crystal in our DFT code (1 atoms): 20 s on 8 vCPUs (AMD EPYC).", "searches for lower electronic states, and single points in r²SCAN, PBEsol and RPBE, in our DFT code, 3 runs (112 atoms): 28 to 33 s each on one H200."]}